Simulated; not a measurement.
{"what": "The least recoil energy that knocks F off a surface, as in sputtering and in the ion step of plasma atomic layer etching", "surface": "fluorinated bixbyite In₂O₃(111), with 3.4 bridging F per nm²", "kick": "It's given to the F atom, 50° from the outward normal, towards one azimuth that was drawn at random from those with no atom straight ahead.", "series": "Other records change the material, its ending, the modifier, its coverage, the kicked atoms or the angle.", "method": "Born–Oppenheimer molecular dynamics in plane-wave PAW DFT, with r²SCAN in VASP, a cutoff of 400 eV and no dipole correction. It has Γ alone, Gaussian smearing of 0.08 eV, whose free energy it follows, and the PAW files F, In_d and O.", "search": "The kicked atoms are given one common velocity, and the rest start still, at 0 K. Velocity Verlet moves them on VASP's forces, with no thermostat and a time step that keeps each move under about 0.1 Å. As bonds stretch, the electrons are solved again from spin-polarised starts, and a lower state is taken. A trial near the threshold then goes back to about where that state became the lower. The energy that it still gains is added to the outward motion of the kicked atoms and their ligands. A trial ends once the leading atom has turned back, or has come clear, with whatever it carries, by 2.5 Å more than the covalent radii's sum and at least 4 Å, or by 0.8 Å less once it's over the whole slab and pulled by under 0.2 eV/Å. One that does neither in 1.6 ps or 700 steps, or that nears the slab's next image, counts as not leaving. One that is clear counts as leaving if it has energy to spare. That is its kinetic energy along the normal, less the binding that remains and the numerical drift of the total energy, of which a hot molecule, or one with atoms that weren't kicked, is charged only its rise's share. The binding comes from the slab and the fragment calculated apart, each neutral and as it stands. Kicks are tried until one that takes it off and one that doesn't lie within 6%. That assumes that a stronger kick never does less, which can fail where the atom runs into others or can take them with it. Where that seemed likely, a weaker kick was tried too.", "limits": "This is one site and one direction, and counts only the first flight. What leaves is taken to be neutral, and the electrons stay in their lowest state that was found. Their total spin is free to change, which a real flight may be too quick for, and would then cost more. There are no vibrations, which would spread the threshold, and no spin–orbit coupling, which would lower it for a heavy open-shell atom. It isn't the ion energy at which sputtering begins, since an ion passes on only part of its energy, and that has to be turned outwards.", "check_against_measurements": "Three thresholds in r²SCAN were checked against electron-beam damage. A threshold's largest part is the energy to free an atom, which was checked by 24 elements' cohesive energies, without zero-point or spin–orbit terms. In r²SCAN those are a mean of 0.36 eV (6%) off, and the differences between elements 0.51 eV (25%), of which 94% have the right sign. The three thresholds meet the marks that were set beforehand, and those differences miss theirs, of 20%. Neither check has a surface of this sort, so it's unchecked.", "slab": "In₄₈F₁₂O₆₆, over 178 Å². The slab was cut from the bulk crystal, with 3 trilayers, of which the lowest is held. Some of the top layer's O were each exchanged for two F, at places that were sought with the learned potential PET-MAD and ranked in r²SCAN+rVV10. Its back has the same ending, which is held too. Its lattice is r²SCAN+rVV10's, from our DFT code. Its free atoms were relaxed in r²SCAN in VASP, to a largest force of 0.04 eV/Å.", "threshold_in_r²SCAN": {"eV": 9.35, "between_eV": [9.116, 9.617], "found": "where the spare energy vanishes, by interpolation", "the_F_leaves_just_above_it_as": "F", "ratio_to_the_frozen_removal_energy": 1.8, "note": "After a kick of 9.116 eV, F comes clear, but too slowly along the normal to get away. It then still has 3.4 eV of sideways motion, and wasn't followed further, so it might bounce off, and a kick under this threshold remove it in the end."}, "the_kicked_atoms": {"about": "In r²SCAN, before the kick. Bonds are judged by distance, up to 1.25 times the covalent radii's sum, but none is counted between a compound's cations, and only one for an H on a non-metal. Bader's charges scatter by about 0.1 e between like atoms.", "kicked_mass_Da": 19.0, "depth_of_the_F_under_the_highest_atom_Å": 0.0, "bonds_to_the_rest_Å": {"F–In": [2.21, 2.28]}, "Bader_charges_e": {"the_kicked_F": -0.78, "mean_of_the_atoms_that_hold_it": {"In": 1.98}}, "the_slab's_gap_on_these_k_points_eV": 1.75}, "frozen_removal_energy": {"about": "The energy to take the kicked atoms far away with every atom frozen, theirs and the slab's, as single points on the r²SCAN structure. The slab and the free atoms are each neutral, and each the lowest that a few starting spins led to. The other methods start from r²SCAN's electronic states, and only rVV10 has long-range dispersion. Nothing relaxes, so it's more than a desorption energy.", "eV": {"r²SCAN": 5.19, "r²SCAN+rVV10": 5.24, "PBEsol": 5.03, "RPBE": 4.61, "HSE06": 5.11}, "the_methods": "agree that it costs energy", "spread_eV": 0.63, "spread_%_of_r²SCAN's": 12.1, "moments_in_r²SCAN_μB": {"free F": 1, "the slab that is left": 0.23}, "note": "A level of the slab's is partly filled, by the smearing or at only some k-points, so its moment isn't an isolated vacancy's."}, "trials_in_r²SCAN": [{"kick_eV": 9.116, "outcome": "F comes clear, but would fall back", "after_fs": 65, "steps_calculated": 56, "highest_rise_Å": 2.59, "kinetic_energy_along_the_normal_eV": 0.64, "binding_that_remains_eV": 0.75, "spare_eV": -0.13, "gained_by_changes_of_spin_state_eV": 0.01, "drift_of_the_total_energy_%_of_the_kick": 0.3}, {"kick_eV": 9.617, "outcome": "F leaves", "after_fs": 67, "steps_calculated": 59, "highest_rise_Å": 2.76, "kinetic_energy_along_the_normal_eV": 0.79, "binding_that_remains_eV": 0.68, "spare_eV": 0.15, "gained_by_changes_of_spin_state_eV": 0.01, "drift_of_the_total_energy_%_of_the_kick": -0.4}, {"kick_eV": 10.58, "outcome": "F leaves", "after_fs": 59, "steps_calculated": 57, "highest_rise_Å": 2.78, "kinetic_energy_along_the_normal_eV": 1.19, "binding_that_remains_eV": 0.7, "spare_eV": 0.49, "gained_by_changes_of_spin_state_eV": 0.02, "drift_of_the_total_energy_%_of_the_kick": 0.1}, {"kick_eV": 11.78, "outcome": "F leaves", "after_fs": 53, "steps_calculated": 55, "highest_rise_Å": 2.78, "kinetic_energy_along_the_normal_eV": 1.69, "binding_that_remains_eV": 0.71, "spare_eV": 0.98, "gained_by_changes_of_spin_state_eV": 0.02, "drift_of_the_total_energy_%_of_the_kick": 0.0}], "the_slowest_flight_that_left": {"about": "In r²SCAN, after the kick of 9.617 eV. The rise, the kinetic energy and the pull are along the normal, for the centre of mass of the kicked atoms with any ligands that hung on them, less any that have broken away. Their moment is that within the PAW spheres, which hold only part of it.", "columns": ["fs", "rise_Å", "kinetic_energy_eV", "the_cell's_potential_energy_eV", "pull_back_eV_per_Å", "moment_μB"], "rows": [[8.27, 0.52, 3.58, 0.54, 1.41, 0.0], [16.97, 1.01, 2.64, 1.67, 2.26, 0.0], [28.74, 1.54, 1.57, 3.17, 1.56, 0.0], [41.97, 2.02, 1.07, 4.04, 0.69, 0.36], [58.73, 2.54, 0.84, 4.39, 0.31, 0.47]], "hardest_pull_eV_per_Å": 2.26, "at_a_rise_of_Å": 1.01, "as_F_comes_clear": {"angle_from_the_normal_deg": 65, "kinetic_energy_of_its_sideways_motion_eV": 3.68, "kinetic_energy_of_the_slab_eV": 0.69, "largest_move_of_an_atom_of_the_slab_Å": 0.38}}, "least_energy_of_a_particle_that_could_give_the_kick": {"about": "By the kinematics of one elastic head-on collision, from the r²SCAN threshold. They hold only for one direct hit from behind the atom, as by an electron that has crossed a thin foil, and aren't thresholds for a plasma's ions.", "an_ion_eV": {"He": 16.3, "Ne": 9.36, "Ar": 10.7, "Kr": 15.5, "Xe": 21.2}, "an_electron_keV": 75.4}, "tests_of_the_method": {"The frozen removal energy in r²SCAN on a shifted 2×2 mesh": {"eV": 5.41, "difference_eV": 0.21, "difference_%": 4.1}}, "structure": {"about": "In Å, with atoms counted from 0.", "cell": [[14.324, 0.0, 0.0], [-7.162, 12.405, 0.0], [0.0, 0.0, 22.6]], "symbols": ["F", "F", "F", "F", "F", "F", "O", "O", "O", "O", "O", "O", "O", "O", "O", "In", "In", "In", "In", "In", "In", "In", "In", "In", "In", "In", "In", "In", "In", "In", "In", "O", "O", "O", "O", "O", "O", "O", "O", "O", "O", "O", "O", "O", "O", "O", "O", "O", "O", "O", "O", "O", "O", "O", "O", "In", "In", "In", "In", "In", "In", "In", "In", "In", "In", "In", "In", "In", "In", "In", "In", "O", "O", "O", "O", "O", "O", "O", "O", "O", "O", "O", "O", "O", "O", "O", "O", "O", "O", "O", "O", "O", "O", "O", "O", "In", "In", "In", "In", "In", "In", "In", "In", "In", "In", "In", "In", "In", "In", "In", "In", "O", "O", "O", "O", "O", "O", "O", "O", "O", "F", "F", "F", "F", "F", "F"], "positions": [[5.206, 8.733, 2.0], [12.12, 3.526, 2.0], [4.151, 0.143, 2.001], [1.662, 9.144, 2.285], [-1.592, 9.274, 2.285], [-0.077, 6.39, 2.285], [0.23, 12.391, 2.653], [3.451, 6.006, 2.653], [-3.689, 6.41, 2.653], [7.274, 6.145, 2.839], [8.844, 3.03, 2.839], [5.36, 3.228, 2.839], [8.93, 9.038, 2.889], [10.521, 0.148, 2.889], [2.026, 3.216, 2.889], [3.485, 8.084, 3.189], [-1.586, 11.382, 3.19], [-1.907, 5.341, 3.19], [5.366, 5.315, 3.258], [9.079, 5.097, 3.258], [7.034, 1.99, 3.258], [10.812, 2.217, 3.339], [6.994, 8.256, 3.339], [3.672, 1.93, 3.34], [-0.003, 8.269, 3.432], [1.789, 11.287, 3.535], [1.715, 5.209, 3.535], [-3.512, 8.311, 3.536], [-5.401, 10.977, 3.654], [5.042, 11.591, 3.654], [0.352, 2.24, 3.654], [12.827, 1.309, 3.797], [6.772, 10.455, 3.797], [1.878, 0.639, 3.798], [3.502, 10.012, 4.106], [-3.265, 10.432, 4.107], [-0.246, 4.362, 4.107], [5.2, 7.438, 4.201], [5.278, 0.785, 4.202], [11.001, 4.179, 4.202], [1.661, 7.307, 4.317], [-0.001, 10.191, 4.318], [-1.668, 7.31, 4.318], [7.315, 2.242, 5.343], [5.44, 4.944, 5.343], [8.718, 5.217, 5.343], [10.549, 1.846, 5.556], [3.481, 2.341, 5.555], [7.445, 8.213, 5.557], [1.931, 4.874, 5.725], [-3.91, 8.291, 5.726], [1.971, 11.643, 5.726], [0.288, 2.02, 5.845], [5.263, 11.647, 5.846], [-5.562, 11.14, 5.845], [10.494, 4.055, 6.22], [5.423, 1.284, 6.221], [5.559, 7.062, 6.22], [6.885, 10.179, 6.18], [2.06, 0.874, 6.178], [12.531, 1.349, 6.181], [7.156, 4.134, 6.396], [-0.005, 4.139, 6.332], [3.574, 10.332, 6.331], [-3.58, 10.335, 6.331], [3.82, 4.212, 6.503], [8.756, 1.206, 6.505], [8.897, 6.981, 6.505], [1.785, 6.924, 6.49], [0.271, 10.49, 6.49], [-2.061, 7.394, 6.49], [1.89, 9.024, 6.821], [-0.294, 6.254, 6.819], [-1.603, 9.532, 6.819], [-3.259, 12.371, 6.962], [5.179, 9.038, 6.965], [-1.929, 3.397, 6.964], [3.76, 6.425, 7.159], [10.843, 5.932, 7.16], [6.876, 0.046, 7.16], [5.596, 3.034, 7.418], [8.889, 3.331, 7.416], [6.988, 6.034, 7.418], [1.663, 0.974, 8.331], [7.171, 10.476, 8.333], [12.649, 0.957, 8.335], [3.332, 4.08, 8.514], [9.026, 7.476, 8.515], [9.12, 0.849, 8.516], [0.252, 3.928, 8.559], [-3.889, 10.218, 8.56], [3.631, 10.661, 8.559], [-1.872, 7.63, 8.867], [0.38, 10.211, 8.868], [1.489, 6.97, 8.869], [-0.351, 6.034, 9.022], [2.11, 9.087, 9.025], [-1.764, 9.691, 9.021], [-3.663, 12.354, 9.148], [-1.71, 3.058, 9.149], [5.367, 9.398, 9.15], [0.0, 0.0, 9.198], [10.649, 6.344, 9.374], [7.328, 0.008, 9.374], [3.503, 6.053, 9.375], [7.277, 6.283, 9.511], [5.237, 3.161, 9.512], [8.961, 2.958, 9.51], [1.893, 2.926, 9.5], [8.748, 9.3, 9.498], [10.84, 0.178, 9.499], [-2.017, 5.056, 9.812], [3.792, 8.132, 9.814], [-1.778, 11.624, 9.811], [8.964, 5.052, 9.93], [5.462, 5.238, 9.932], [7.052, 2.115, 9.931], [10.893, 2.252, 10.071], [3.662, 1.842, 10.071], [6.925, 8.309, 10.072], [0.058, 1.88, 10.384], [5.51, 11.503, 10.381], [-5.558, 11.425, 10.381], [-4.126, 8.145, 10.701], [2.173, 4.757, 10.702], [1.957, 11.904, 10.701]], "held_atoms": [0, 1, 2, 3, 4, 5, 6, 7, 8, 9, 10, 11, 12, 13, 14, 15, 16, 17, 18, 19, 20, 21, 22, 23, 24, 25, 26, 27, 28, 29, 30, 31, 32, 33, 34, 35, 36, 37, 38, 39, 40, 41, 42], "kicked_atoms": [123], "direction_of_the_kick": [-0.747, 0.168, 0.643], "moves_of_over_0.2_Å_by_the_end_of_the_trial_at_9.617_eV": {"O 87": [0.2, 0.09, 0.31], "O 92": [-0.05, 0.01, 0.26], "In 109": [-0.15, 0.09, 0.15], "O 119": [-0.01, -0.01, -0.22], "F 123": [-4.28, 1.32, 2.76]}}, "run_times": ["r²SCAN relaxation in VASP (126 atoms): 1,113 s on 32 vCPUs (AMD EPYC).", "single point in VASP (r²SCAN), 8 runs (125 to 126 atoms): 167 to 1,200 s each on 32 vCPUs (AMD EPYC, Intel Xeon).", "single points of a free atom or molecule in VASP, in several spin states (r²SCAN) (1 atoms): 45 s on 16 vCPUs (AMD EPYC).", "a leg of a r²SCAN trajectory in VASP, 17 runs (126 atoms): 2,134 to 8,469 s each on 32 vCPUs (AMD EPYC, Intel Xeon).", "single points in VASP (r²SCAN, r²SCAN+rVV10, PBEsol, RPBE), 2 runs (125 to 126 atoms): 310 to 317 s each on 32 vCPUs (AMD EPYC).", "single points of a free atom or molecule in VASP, in several spin states (r²SCAN, r²SCAN+rVV10, PBEsol, RPBE) (1 atoms): 59 s on 16 vCPUs (AMD EPYC).", "r²SCAN single point in VASP, with Bader's charges by critic2 (126 atoms): 297 s on 32 vCPUs (AMD EPYC).", "single points in VASP (r²SCAN, HSE06), 2 runs (125 to 126 atoms): 1,625 to 1,777 s each on 32 vCPUs (AMD EPYC).", "single points of a free atom or molecule in VASP, in several spin states (r²SCAN, HSE06) (1 atoms): 47 s on 16 vCPUs (AMD EPYC)."]}